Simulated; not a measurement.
{"formula": "Sr2ErReO6", "space_group": "Fm-3m", "property": "optical response and colour of a metal", "method": {"name": "r²SCAN", "program": "our DFT code", "known_error": "In our tests on 21 metals, its reflectance near 633 nm missed the measured one by 4 percentage points in the median, but by 19 to 28 in copper, TiN and AuAl₂, and in an earlier test by 38 in VN."}, "notes": ["The spectrum is that of independent particles, without local fields or spin–orbit coupling. The free electrons' damping isn't calculated, but taken as 0.1 eV. The transitions between bands are smeared by 0.1 eV, and their lifetimes, which would smooth peaks and dips, are left out.", "A reflectance is a flat surface's at normal incidence, and the colour is that of its mirror reflection in daylight. They and ε are means over polarisations. The film is free-standing and has that mean ε, and the sunlight is AM1.5G. The sphere is far smaller than the wavelength, and a value for a range is a mean over photon energy.", "These are the figures of the magnetic order that is given, and can change much with that order. The plasma energy and colour can be far off if the moments are false. The 4f electrons of Er are held in the core, so every transition from or to them is missing.", "The lowest plasmon is taken as the first energy at which ε₁ rises through zero with an ε₂ under 2, or under 5 if that zero is sharp. The strongest peak of energy loss can lie far higher.", "The remaining notes are on the crystal's structure and ground state.", "Er is calculated as trivalent, with its 4f electrons held in the core, so their moment and levels are left out. Its PAW file is pslibrary's, regenerated with an added f projector that was set by agreement with VASP.", "Without a U, r²SCAN can turn an insulating oxide or halide with moments into a metal.", "The ground state's values with spin–orbit coupling are our DFT code's without it, plus the changes that VASP finds in r²SCAN, since our DFT code can't add it with our PAW files that hold 4f electrons in the core.", "The magnetic orders were compared without spin–orbit coupling, which is strong on Re, and can change which is lowest.", "r²SCAN can give a metal moments that are too large, or that the real one lacks, and can choose the wrong order."], "caution": "The crystal's structure or ground state is in some doubt; see the notes after the results.", "values": {"unscreened_plasma_energy_of_free_electrons_eV": 2.03, "lowest_plasmon_eV": 1.05, "interband_onset_eV": null, "width_of_clear_window_above_plasmon_eV": 2.65, "reflectance_percent": {"450 nm": 13, "550 nm": 11, "633 nm": 9, "650 nm": 9}, "permittivity_at_633_nm": {"ε1": 3.5, "ε2": 0.05}, "interband_ε2": {"0.5 eV": 1.1, "0.75 eV": 0.25, "1 eV": 0.08, "1.25 eV": 0.01, "1.5 eV": 0.0, "2 eV": 0.0, "3 eV": 0.01, "5 eV": 4.9}, "colour_CIELAB": {"L*": 39, "a*": -1, "b*": -6, "C*": 7}, "sunlight_absorbed_by_an_opaque_piece_percent": 81, "daylight_through_a_10_nm_film_percent": 97, "absorption_of_a_small_sphere_in_water_um2_per_um3": {"400 to 700 nm": 0.15, "700 to 1350 nm": 1.9}, "mean_interband_ε2_from_800_to_2500_nm": 0.18}, "structure": {"cell": {"a": 8.225}, "sites": [["Sr", "8c", 0.25, 0.25, 0.25], ["Er", "4a", 0, 0, 0], ["Re", "4b", 0.5, 0.5, 0.5], ["O", "24e", 0.2632, 0, 0]], "relaxed_in": "r²SCAN", "starting_structure": "a calculated one from the Materials Project"}, "ground_state": {"method": "r²SCAN", "program": "our DFT code", "energy_above_hull_meV_per_atom": 44, "magnetic_order_without_4f_moments": "ferromagnetic", "kind_of_order_is_decided_in_this_method": false}, "notes_on_the_results": {"notes": ["With the transitions between bands, the lowest plasmon lies at 1.05 eV, where the mean ε₁ rises through zero and ε₂, with the free electrons' part, is 0.42.", "Up to 8 eV, the mean ε₂ of the transitions between bands has a local peak of 5.1 at 4.9 eV. It is already over 1 at 0.3 eV, the lowest energy that is looked at, so no onset is given. But it falls under 1 higher up. Counting only energies below 5 eV, it stays there longest from 0.52 eV, and that stretch ends at 3.70 eV. It stays under 1 from the plasmon up to 3.70 eV, which is a clear window of 2.65 eV.", "Between 0.5 and 5 eV, a small sphere of it in water absorbs with its most prominent peak at 0.79 eV, where its cross-section for each volume is 81 μm² per μm³ and ε is −3.5 + 1.0i. The sphere's plasmon needs ε₁ near −3.5 and a small ε₂.", "The remaining notes are on the crystal's structure and ground state.", "The magnetic order is undecided, since the lowest states are too close to rank with confidence.", "The Re ions lie on a symmetry axis and, by a rough count from the net moment, may have their d level partly filled. Uniform strains that split it led to no clearly lower state, but no run started from a Jahn–Teller distortion that alternates from ion to ion. So r²SCAN could have missed a gap that needs such a distortion, or an order of the orbitals or charges.", "Spin–orbit coupling takes the ground state's density of states at the Fermi level from 0.33 to 0.21 per eV per atom."]}, "run_times": {"this_property": ["Our DFT code, r²SCAN single point with independent-particle optics (10 atoms, 9×9×9 k-mesh, 64 empty bands, spin-polarised): 13 min on 4 vCPUs (AMD EPYC)."]}}